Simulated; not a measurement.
{"series": "S on P's site in different crystals", "what_changes": "the host, in order of its band gap", "about": "These values are gathered from the members' own records, and the series may have further members that aren't given here. A pair of members is compared in the methods that have both. The methods disagree on it if two put it in opposite orders, each by more than any stated margin, and it's otherwise too close to tell if one is within that margin. Signs are counted likewise. A percentage is null where the mean size is within the margin. Agreement between methods doesn't show that they're right.", "quantities": [{"quantity": "the donor level, at which it stops being positive, in eV below the conduction-band bottom", "methods_and_checks": ["Each member is one guest atom in a supercell at one k-point, corrected for the cell's size, and usually by a larger cell in r²SCAN, which in narrow gaps has four. With VASP its structures were searched for in PBEsol and relaxed in r²SCAN, with rVV10 where that is named. The hybrids HSE06 and DD-RSH-CAM, in our DFT code, start mainly from those and from each other's, and r²SCAN's levels are set against HSE06's band edges, so the three aren't independent. Spin–orbit coupling is left out. Where an element has several sites, members may be on different ones. A value that isn't settled is left out, and the members' own records have further doubts. On 104 measured levels r²SCAN was 14% of the gap off on average, which passed our mark. It missed on 3d metals on a site and in Ge. On 105 measured levels HSE06 was 13% of the gap off on average, which passed our mark. It missed on 3d metals on a site, on interstitials and in Ge. On 98 measured levels DD-RSH-CAM was 16% of the gap off on average, which passed our mark. It missed on 3d metals on a site, on interstitials, in Ge, on single acceptors, on interstitial hydrogen and on 3d metals. The tests of the method as it's run here weren't blind: the calculation, and our rules for which values count, were refined after results on those cases had been seen, though nothing was fitted to them. In earlier blind tests against measurement, all three passed our mark on hydrogen and missed it on single donors, and r²SCAN passed it on 3d metals and missed it on single acceptors. A level in the gap is never negative, so the tally of signs says nothing here."], "members": [{"member": "In4AsP3 (P-43m)", "note": "A hydrogen-like model gives it in each method.", "r²SCAN+rVV10": 0.01, "HSE06": 0.0, "DD-RSH-CAM": 0.0}, {"member": "InP (F-43m)", "note": "A hydrogen-like model gives it in each method.", "r²SCAN+rVV10": 0.01, "HSE06": 0.0, "DD-RSH-CAM": 0.0}, {"member": "BP (F-43m)", "note": "A hydrogen-like model gives it in r²SCAN and HSE06. It isn't settled in DD-RSH-CAM.", "r²SCAN": 0.06, "HSE06": 0.06}, {"member": "GaP (F-43m)", "note": "It is probably shallower than is given in r²SCAN. A spread carrier makes it less sure in HSE06 and DD-RSH-CAM.", "r²SCAN": 0.01, "HSE06": 0.08, "DD-RSH-CAM": 0.12}, {"member": "Ga3AlP4 (P-43m)", "note": "A hydrogen-like model gives it in each method.", "r²SCAN": 0.04, "HSE06": 0.04, "DD-RSH-CAM": 0.04}, {"member": "InAlP2 (P-4m2)", "note": "It is (+1/−1) in each method.", "r²SCAN": 0.11, "HSE06": 0.09, "DD-RSH-CAM": 0.14}, {"member": "AlP (F-43m)", "note": "A hydrogen-like model gives it in each method.", "r²SCAN": 0.05, "HSE06": 0.05, "DD-RSH-CAM": 0.05}, {"member": "GaAl3P4 (P-43m)", "note": "A hydrogen-like model gives it in each method.", "r²SCAN": 0.15, "HSE06": 0.15, "DD-RSH-CAM": 0.15}, {"member": "InAl3P4 (P-43m)", "note": "A hydrogen-like model gives it in each method.", "r²SCAN": 0.08, "HSE06": 0.08, "DD-RSH-CAM": 0.08}], "agreement": {"margin": 0.05, "all methods": {"on_each_member's_sign": {"agree": 4, "disagree": 0, "too_close_to_tell": 5}, "on_each_pair's_order": {"agree": 12, "disagree": 0, "too_close_to_tell": 22}}, "DD-RSH-CAM against HSE06": {"on_each_member's_sign": {"agree": 4, "disagree": 0, "too_close_to_tell": 4}, "on_each_pair's_order": {"agree": 11, "disagree": 0, "too_close_to_tell": 17}, "mean_difference": 0.0113, "mean_absolute_difference_as_percent_of_the_mean_size": 18.4, "mean_absolute_difference_in_changes_between_members_as_percent_of_their_mean_size": 33.3}, "r²SCAN against HSE06": {"on_each_member's_sign": {"agree": 4, "disagree": 0, "too_close_to_tell": 3}, "on_each_pair's_order": {"agree": 5, "disagree": 0, "too_close_to_tell": 16}, "mean_difference": -0.00714, "mean_absolute_difference_as_percent_of_the_mean_size": 16.4, "mean_absolute_difference_in_changes_between_members_as_percent_of_their_mean_size": null}, "r²SCAN+rVV10 against HSE06": {"on_each_member's_sign": {"agree": 0, "disagree": 0, "too_close_to_tell": 2}, "on_each_pair's_order": {"agree": 0, "disagree": 0, "too_close_to_tell": 1}, "mean_difference": 0.01, "mean_absolute_difference_as_percent_of_the_mean_size": null, "mean_absolute_difference_in_changes_between_members_as_percent_of_their_mean_size": null}}}, {"quantity": "formation energy from the elements at 0 K, with the Fermi level in mid-gap, in eV", "methods_and_checks": ["The guest comes from its element at 0 K, and any atom that it replaces returns to its own, so no compound limits their chemical potentials. The Fermi level is in the middle of HSE06's gap, and each method has its own lowest charge there. The elements have r²SCAN's structures and magnetic orders in each method, but for weak moments and moves worth under 0.05 eV, and any change that r²SCAN found in a larger supercell is added in each. Unless it's noted otherwise, the r²SCAN and rev-vdW-DF2 values are VASP's, shifted by our DFT code's difference from it on single points in r²SCAN. The HSE06 value comes from the same code and supercells as its levels, with no dispersion forces. The rev-vdW-DF2 value comes from single points in VASP on r²SCAN's structures and spins, at each charge within 0.5 eV of the lowest in r²SCAN. HSE06's and rev-vdW-DF2's formation energies haven't been checked against measurements."], "members": [{"member": "In4AsP3 (P-43m)", "r²SCAN+rVV10": -0.81, "HSE06": -0.77, "rev-vdW-DF2": -0.78}, {"member": "InP (F-43m)", "r²SCAN+rVV10": -0.77, "HSE06": -0.71, "rev-vdW-DF2": -0.71}, {"member": "BP (F-43m)", "r²SCAN": 1.22, "HSE06": 1.3, "rev-vdW-DF2": 1.17}, {"member": "GaP (F-43m)", "r²SCAN": 0.0, "HSE06": -0.01, "rev-vdW-DF2": -0.02}, {"member": "Ga3AlP4 (P-43m)", "r²SCAN": -0.21, "HSE06": -0.2, "rev-vdW-DF2": -0.22}, {"member": "InAlP2 (P-4m2)", "r²SCAN": -0.48, "HSE06": -0.43, "rev-vdW-DF2": -0.46}, {"member": "AlP (F-43m)", "r²SCAN": -0.77, "HSE06": -0.7, "rev-vdW-DF2": -0.76}, {"member": "GaAl3P4 (P-43m)", "r²SCAN": -0.59, "HSE06": -0.54, "rev-vdW-DF2": -0.59}, {"member": "InAl3P4 (P-43m)", "r²SCAN": -0.6, "HSE06": -0.54, "rev-vdW-DF2": -0.59}], "agreement": {"margin": 0.1, "all methods": {"on_each_member's_sign": {"agree": 8, "disagree": 0, "too_close_to_tell": 1}, "on_each_pair's_order": {"agree": 32, "disagree": 0, "too_close_to_tell": 4}}, "rev-vdW-DF2 against HSE06": {"on_each_member's_sign": {"agree": 8, "disagree": 0, "too_close_to_tell": 1}, "on_each_pair's_order": {"agree": 32, "disagree": 0, "too_close_to_tell": 4}, "mean_difference": -0.04, "mean_absolute_difference_as_percent_of_the_mean_size": 6.9, "mean_absolute_difference_in_changes_between_members_as_percent_of_their_mean_size": 6.8}, "r²SCAN against HSE06": {"on_each_member's_sign": {"agree": 6, "disagree": 0, "too_close_to_tell": 1}, "on_each_pair's_order": {"agree": 20, "disagree": 0, "too_close_to_tell": 1}, "mean_difference": -0.0443, "mean_absolute_difference_as_percent_of_the_mean_size": 8.9, "mean_absolute_difference_in_changes_between_members_as_percent_of_their_mean_size": 5.4}, "r²SCAN+rVV10 against HSE06": {"on_each_member's_sign": {"agree": 2, "disagree": 0}, "on_each_pair's_order": {"agree": 0, "disagree": 0, "too_close_to_tell": 1}, "mean_difference": -0.05, "mean_absolute_difference_as_percent_of_the_mean_size": 6.8, "mean_absolute_difference_in_changes_between_members_as_percent_of_their_mean_size": null}}}]}